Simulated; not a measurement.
{"formula": "GdAu2Zn3", "space_group": "P6/mmm", "property": "plasma frequency and Fermi velocity", "method": {"name": "r²SCAN", "program": "The DFT code and BoltzTraP2 26.3.1", "known_error": "In our tests on 28 metals, its plasma frequencies missed the measured ones by 13% in the median and were mostly too high, most of all in the magnets Fe and FeSn, at 1.7 and 2.6 times the measured."}, "notes": ["BoltzTraP2 interpolated the bands from 363 irreducible k-points. The sums over the Fermi surface are at 300 K, without spin–orbit coupling. The plasma frequency is Drude's, unscreened. All electrons are taken to have one mean free path λ, which isn't calculated. Correlations that make electrons heavier are left out.", "These are the figures of the magnetic order that is given, and can change much with that order.", "The remaining notes are on the crystal's structure and ground state.", "r²SCAN can choose the wrong magnetic order in a metal."], "caution": "The crystal's structure or ground state is in some doubt; see the notes after the results.", "structure": {"cell": {"a": 5.331, "c": 4.419}, "sites": [["Gd", "1a", 0, 0, 0], ["Au", "2c", "1/3", "2/3", 0], ["Zn", "3g", 0.5, 0, 0.5]], "relaxed_in": "r²SCAN", "starting_structure": "a calculated one from the Open Quantum Materials Database"}, "values": {"plasma_frequency_eV": 5.21, "rms_fermi_velocity_1e5_m_per_s": 6.79, "resistivity_times_mean_free_path_1e-16_ohm_m2": 14.2, "lowest_plasma_frequency_eV": 4.6, "highest_plasma_frequency_eV": 6.26, "resistivity_times_mean_free_path_along_best_axis_1e-16_ohm_m2": 11.1, "resistivity_times_mean_free_path_along_worst_axis_1e-16_ohm_m2": 16.4, "spin_polarisation_of_current_percent": -24}, "ground_state": {"method": "r²SCAN", "program": "dft", "energy_above_hull_meV_per_atom": 0, "magnetic_order": "ferromagnetic", "kind_of_order_is_decided_in_this_method": false}, "notes_on_the_results": {"notes": ["The plasma frequency is 4.60 eV in the ab plane and 6.26 along c, with a root mean square of 5.21.", "The resistivity times λ is 16.4 × 10⁻¹⁶ Ω m² in the ab plane and 11.1 along c, with a harmonic mean of 14.2.", "The mean plasma frequency is 3.22 eV for the majority spin and 4.09 eV for the minority spin, which add in squares. In these sums the two spins have 0.16 and 0.25 states per eV and atom, with root-mean-square velocities of 6.74 and 6.82 × 10⁵ m/s. With one relaxation time, the current's spin polarisation is 24%, in favour of the minority spin.", "The remaining notes are on the crystal's structure and ground state.", "The magnetic order is undecided, since the lowest states are too close to rank with confidence."]}, "run_times": {"this_property": ["r²SCAN single point with band energies (6 atoms, 1,200 k-points, bands at 72 k-points, spin-polarised): 28 s on 4 vCPUs (Intel Xeon).", "r²SCAN single point with band energies, 4 runs (6 atoms, 1,200 k-points, spin-polarised): from 15 s (bands at 160 k-points) to 37 s (bands at 320 k-points) on 16 vCPUs (Intel Xeon), summing to 95 s.", "BoltzTraP2, band interpolation and Boltzmann transport, 3 runs (6 atoms, 10 bands): from 21 s (160 irreducible k-points) to 33 s (72 irreducible k-points) on 4 vCPUs (Intel Xeon), summing to 79 s.", "Together these used 32 vCPU-minutes."]}}